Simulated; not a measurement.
{"formula": "Bi4V2O11", "space_group": "P1", "property": "orbital make-up of the electronic states", "method": {"name": "r²SCAN, with Löwdin's projections of the states", "program": "our DFT code", "known_error": "In our tests on 61 crystals, our DFT code and VASP agreed within 0.05 eV on a centre and 1 point on a share nine times in ten, but another choice of orbitals often changes a share by 10 to 60% of itself, and typically moves a centre by 0.1 eV, or by 0.3 for an early metal's d and 0.7 for a metal's p."}, "notes": ["Our DFT code projects the states on free atoms' orbitals, made orthogonal by Löwdin's method, and our own script averages over energy, so counts and shares are approximate.", "A shell's centre is the mean energy of the middle 80% of its filled states, over all its element's atoms, and its marks are the means around their 10% and 90% points. Its count includes its share of the bonds, so a formally empty shell has one too.", "What a shell has below the lowest energy that is counted, as in the 2s bands of N, O and F, is left out, so its count can be short.", "Energies are from the valence-band top, and states are counted down to −12 eV, or −17 for Bi 6s. A shell may have gaps between its marks, so its centre is a mean and needn't be a level. Weight in a distant band can pull a mark far out, and the centre too.", "The shares of the highest filled and the lowest empty state are means over any states that are degenerate with them. Those within 0.3 eV can differ, since a flatter band nearby can outweigh that state.", "The rest of the states lies in shells that aren't named, such as most elements' outer s, or in no orbital, as between the atoms. Most metals' empty p shells aren't projected on, so their neighbours' counts and shares take in part of that weight.", "These states are calculated without spin–orbit coupling, which would split Bi 6p."], "caution": "The crystal's structure or ground state is in some doubt; see the notes after the results.", "structure": {"cell": {"a": 5.632, "b": 8.118, "c": 16.622, "alpha": 90.68, "beta": 89.54, "gamma": 109.94}, "sites": [["Bi", "1a", 0, 0, 0], ["Bi", "1a", -0.0025, 0.0103, 0.6642], ["Bi", "1a", 0.0774, 0.3059, 0.172], ["Bi", "1a", 0.0933, 0.326, 0.8356], ["Bi", "1a", 0.1682, 0.3223, 0.4966], ["Bi", "1a", 0.4011, 0.9721, 0.1645], ["Bi", "1a", 0.4405, 0.0082, 0.8338], ["Bi", "1a", 0.5065, -0.0189, 0.5097], ["Bi", "1a", 0.585, 0.2933, 0.3395], ["Bi", "1a", 0.6539, 0.3145, 0.0048], ["Bi", "1a", 0.6643, 0.3321, 0.6738], ["Bi", "1a", 0.9318, 0.9745, 0.3297], ["V", "1a", 0.2241, 0.6649, 0.3548], ["V", "1a", 0.3636, 0.6506, 0.6699], ["V", "1a", 0.3771, 0.658, 0.9823], ["V", "1a", 0.7191, 0.6605, 0.8495], ["V", "1a", 0.7269, 0.6546, 0.1565], ["V", "1a", 0.7651, 0.6449, 0.5042], ["O", "1a", 0.1123, 0.4837, 0.7057], ["O", "1a", 0.125, 0.4731, 0.986], ["O", "1a", 0.4889, 0.7451, 0.4117], ["O", "1a", 0.2583, 0.1329, 0.2459], ["O", "1a", 0.1473, 0.4492, 0.3317], ["O", "1a", 0.2502, 0.1326, 0.4097], ["O", "1a", 0.2251, 0.7988, 0.2772], ["O", "1a", 0.3018, 0.1722, 0.7511], ["O", "1a", 0.3066, 0.1628, 0.0822], ["O", "1a", 0.3026, 0.1694, 0.917], ["O", "1a", 0.2951, 0.1805, 0.5861], ["O", "1a", 0.3312, 0.8515, 0.6661], ["O", "1a", 0.3283, 0.8499, 0.9929], ["O", "1a", 0.3939, 0.6613, 0.8691], ["O", "1a", 0.4469, 0.5876, 0.576], ["O", "1a", 0.4741, 0.6443, 0.0929], ["O", "1a", 0.5736, 0.4358, 0.4606], ["O", "1a", 0.6108, 0.6678, 0.7331], ["O", "1a", 0.6407, 0.6775, 0.2499], ["O", "1a", 0.7093, 0.6585, 0.96], ["O", "1a", 0.7455, 0.1332, 0.4136], ["O", "1a", 0.7709, 0.1354, 0.2479], ["O", "1a", 0.8153, 0.8692, 0.53], ["O", "1a", 0.7878, 0.4618, 0.1477], ["O", "1a", 0.7646, 0.4676, 0.8342], ["O", "1a", 0.7821, 0.1503, 0.916], ["O", "1a", 0.7915, 0.1585, 0.752], ["O", "1a", 0.8144, 0.154, 0.0802], ["O", "1a", 0.7942, 0.1689, 0.5901], ["O", "1a", 0.9828, 0.6945, 0.4163], ["O", "1a", 0.9322, 0.5861, 0.5695], ["O", "1a", 0.964, 0.847, 0.8375], ["O", "1a", 0.9788, 0.8398, 0.1311]], "relaxed_in": "r²SCAN", "starting_structure": "a calculated one from the Materials Project"}, "values": {"filled_shells": {"Bi 6s": {"electrons_per_atom": 1.8, "centre_eV": -8.08, "lower_mark_eV": -9.9, "upper_mark_eV": -0.9}, "Bi 6p": {"electrons_per_atom": 1.3, "centre_eV": -3.6, "lower_mark_eV": -5.1, "upper_mark_eV": -1.3}, "V 3d": {"electrons_per_atom": 2.9, "centre_eV": -3.68, "lower_mark_eV": -4.9, "upper_mark_eV": -1.9}, "O 2p": {"electrons_per_atom": 4.9, "centre_eV": -2.63, "lower_mark_eV": -5.0, "upper_mark_eV": -0.9}}, "shares_within_0.3_eV_of_the_valence_band_top_percent": {"O 2p": 76, "Bi 6s": 17, "Bi 6p": 4, "V 3d": 2, "the rest": 2}, "shares_within_0.3_eV_of_the_conduction_band_bottom_percent": {"V 3d": 74, "O 2p": 18, "Bi 6p": 5, "the rest": 2}, "shares_of_the_highest_filled_state_percent": {"O 2p": 77, "Bi 6s": 17, "Bi 6p": 2, "V 3d": 1, "the rest": 2}, "shares_of_the_lowest_empty_state_percent": {"V 3d": 70, "O 2p": 18, "Bi 6p": 9, "the rest": 3}}, "ground_state": {"method": "r²SCAN", "program": "our DFT code", "energy_above_hull_meV_per_atom": 1, "magnetic_order": "none"}, "notes_on_the_results": {"notes": ["The remaining notes are on the crystal's structure and ground state.", "The crystal's relaxation moved far from the starting structure.", "Such an estimate is often off by about 10 meV per atom. The estimate rests on a structure that a learned potential relaxed, and DFT didn't.", "Without spin–orbit coupling, a wide gap in r²SCAN of an oxide of Bi is typically within about 10% of the measured edge of absorption."]}, "run_times": {"this_property": ["Our DFT code, r²SCAN single point with density of states (51 atoms, 60 k-points, 352-point k-mesh for the density of states): 32 min on 16 vCPUs (Intel Xeon)."]}}